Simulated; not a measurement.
{"formula": "Sr4Pd3Zn", "space_group": "Pmm2", "property": "electric field gradients and quadrupole couplings", "method": {"name": "r²SCAN", "program": "our DFT code", "known_error": "In our tests on 74 crystals, 83 quadrupole couplings of various elements lay typically 10% from the measured ones, and within 25% four times in five, though small ones can be far off."}, "notes": ["The gradients are for atoms at rest. Vzz is the tensor's principal value of largest size. A coupling is the size of eQVzz/h, for the isotope's tabulated quadrupole moment Q (Stone, IAEA, INDC(NDS)-0833, 2021). A site's number counts its element's sites in the structure's order."], "caution": "Some of these results are doubtful; see the notes after them.", "structure": {"cell": {"a": 4.344, "b": 4.513, "c": 11.562}, "sites": [["Sr", "1a", 0, 0, 0], ["Sr", "1b", 0, 0.5, 0.2945], ["Sr", "1c", 0.5, 0, 0.5097], ["Sr", "1d", 0.5, 0.5, 0.7736], ["Pd", "1a", 0, 0, 0.7157], ["Pd", "1b", 0, 0.5, 0.5707], ["Pd", "1c", 0.5, 0, 0.1977], ["Zn", "1d", 0.5, 0.5, 0.0903]], "relaxed_in": "r²SCAN", "starting_structure": "a calculated one from the Alexandria database"}, "values": {"sites": {"Sr1": {"Vzz_1e21_V_per_m2": -2.43, "asymmetry": 0.98, "isotope": "87Sr", "quadrupole_coupling_size_MHz": 17.9, "highest_NQR_line_MHz": 2.74}, "Sr2": {"Vzz_1e21_V_per_m2": 2.13, "asymmetry": 0.05, "isotope": "87Sr", "quadrupole_coupling_size_MHz": 15.7, "highest_NQR_line_MHz": 2.62}, "Sr3": {"Vzz_1e21_V_per_m2": -3.81, "asymmetry": 0.83, "isotope": "87Sr", "quadrupole_coupling_size_MHz": 28.1, "highest_NQR_line_MHz": 4.41}, "Sr4": {"Vzz_1e21_V_per_m2": 3.88, "asymmetry": 0.9, "isotope": "87Sr", "quadrupole_coupling_size_MHz": 28.6, "highest_NQR_line_MHz": 4.44}, "Pd1": {"Vzz_1e21_V_per_m2": 6.28, "asymmetry": 0.29, "isotope": "105Pd", "quadrupole_coupling_size_MHz": 100, "highest_NQR_line_MHz": 29.6}, "Pd2": {"Vzz_1e21_V_per_m2": 6.62, "asymmetry": 0.52, "isotope": "105Pd", "quadrupole_coupling_size_MHz": 106, "highest_NQR_line_MHz": 30.2}, "Pd3": {"Vzz_1e21_V_per_m2": -5.19, "asymmetry": 0.79, "isotope": "105Pd", "quadrupole_coupling_size_MHz": 82.8, "highest_NQR_line_MHz": 22.7}, "Zn": {"Vzz_1e21_V_per_m2": 5.22, "asymmetry": 0.75, "Vzz_axis": "along a", "isotope": "67Zn", "quadrupole_coupling_size_MHz": 15.4, "highest_NQR_line_MHz": 4.25}}}, "ground_state": {"method": "r²SCAN", "program": "our DFT code", "energy_above_hull_meV_per_atom": 21, "magnetic_order": "none"}, "notes_on_the_results": {"notes": ["The gradient at Pd1, Pd2 and Pd3 is what is left of large parts that cancel. In our repeats of gradients over 0.3 × 10²¹ V/m² that passed our other checks, our DFT code's and VASP's sizes differed by over a quarter at 3 of 36 sites of Pd and 12 of 55 of Pt.", "At Sr1, Sr2, Sr3, Sr4, Pd1, Pd2 and Pd3, a coarser mesh of k-points may change the gradient by up to a quarter, or by 0.04 × 10²¹ V/m² where it is small.", "Where the asymmetry is near 1, Vzz's sign and axis say little."]}, "run_times": {"this_property": ["Our DFT code, r²SCAN single point with electric field gradients, 2 runs (8 atoms): 24 s (800 k-points) and 42 s (1,690 k-points) on 16 vCPUs (AMD EPYC)."]}}